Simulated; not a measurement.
{"formula": "ScAt3", "space_group": "C2/m", "property": "one free layer's structure and bands, and the energy to peel it off the crystal", "method": {"name": "r²SCAN+rVV10, with HSE06 for the gap that is marked so", "program": "dft", "known_error": "In our tests its exfoliation energies lay within the wide scatter of measurements for three crystals and 35% under the one measurement for a fourth, the gaps of 11 monolayers were on average a fifth narrower than tunnelling spectra give on a substrate (which itself narrows them), and the ionisation energies of three dichalcogenides were within 0.15 eV of the usual values on a substrate, so that with the narrow gaps their affinities came out 0.4 to 0.6 eV too large, while wide-gap BN's ionisation energy was 1.5 eV too small. Those tests were all without HSE06."}, "notes": ["The layer's other figures leave out spin–orbit coupling.", "The layer was relaxed with about 14 Å of vacuum between its images, keeping its symmetry, and wasn't tested for distortions or unstable vibrations. Its cell is converged to about 0.3% by its stress, with any steps made between relaxations in fixed cells.", "The space group and the ground state are the bulk crystal's, as are the sizes of the errors in the later notes, though their warnings about the method hold for the layer too.", "The remaining notes are on the crystal's structure and ground state.", "Nearly all the compounds of At from which the hull is built are copies of like elements' compounds, so a missing competing phase is likelier than usual.", "Spin–orbit coupling, left out unless a result names it, is strong in At. In our r²SCAN tests it raised four astatides' formation energies by 0.2 eV per At atom, lowered KAtF₄'s by as much, and narrowed the astatides' gaps by up to 0.9 eV.", "The gap in r²SCAN+rVV10 is typically 20 to 30% too narrow, by our tests.", "With spin–orbit coupling a gap in r²SCAN+rVV10 is usually too narrow, so it needn't be nearer the real one than the gap without."], "caution": "Some of these results are doubtful; see the notes after them.", "values": {"exfoliation_energy_meV_per_Å2": 13.3, "exfoliation_energy_meV_per_atom": 78, "exfoliation_energy_from_a_better_stacking_meV_per_Å2": 13.9, "layer_band_gap_eV": 2.06, "layer_gap_is_direct": false, "layer_least_direct_gap_eV": 2.3, "layer_valence_top_at": "Γ", "layer_conduction_bottom_at": "M", "layer_band_gap_hse06_eV": 2.71, "layer_band_gap_with_spin_orbit_eV": 1.18, "layer_ionisation_energy_eV": 5.87, "layer_electron_affinity_eV": 3.81, "layer_magnetic_order": "none", "layer_thickness_between_outermost_nuclei_Å": 3.48, "layer_strain_when_freed_percent": {"least": 0.2, "greatest": 0.3}, "layer_spacing_in_the_crystal_Å": 7.04, "shortest_contact_between_layers_Å": 4.3}, "structure": {"free_layer": {"layer_group_in_its_standard_setting": "p-31m", "cell": {"a": 7.376, "b": 7.376, "gamma": 120.0}, "columns": ["element", "x", "y", "height_Å"], "atoms": [["Sc", 0.3333, 0.6667, 0.0], ["Sc", 0.6667, 0.3333, 0.0], ["At", 0.0, 0.655, -1.739], ["At", 0.3449, 0.345, -1.739], ["At", 0.6551, 0.0, -1.739], ["At", 0.0, 0.345, 1.739], ["At", 0.3449, 0.0, 1.739], ["At", 0.6551, 0.655, 1.739]], "relaxed_in": "r²SCAN+rVV10"}, "bulk_crystal": {"cell": {"a": 7.359, "b": 12.741, "c": 7.45, "beta": 109.09}, "sites": [["Sc", "4g", 0, 0.1668, 0], ["At", "4i", 0.238, 0, 0.2495], ["At", "8j", 0.2475, 0.1712, 0.754]], "relaxed_in": "r²SCAN+rVV10", "starting_structure": "a guess, made by putting other elements into another crystal's structure, with its cell estimated from like compounds, by learned potentials and a fit to DFT's volumes"}}, "ground_state": {"method": "r²SCAN+rVV10", "program": "dft", "energy_above_hull_meV_per_atom": 0, "magnetic_order": "none"}, "notes_on_the_results": {"notes": ["By an estimate from runs of rigid layers, the crystal would gain 0.6 meV/Å² by sliding its layers to another stacking.", "Where the edges lie is less sure than the gap, since other valleys may come close.", "In HSE06, by the DFT code, at the same positions and without spin–orbit coupling, the layer's gap is 2.71 eV, indirect by 0.29 eV. The crystal's gap in HSE06 is 2.47 eV.", "In the DFT code's r²SCAN+rVV10, the layer's gap is 1.18 eV with spin–orbit coupling and 2.06 eV without.", "The shortest contact between the crystal's layers is At–At, which may be partly a chemical bond, unlike those in the van der Waals crystals of our tests.", "The remaining notes are on the crystal's structure and ground state.", "One compound that might be among its lowest competing phases, Sc₁₂At₂₅ (structure by analogy, space group P-1, with 74 atoms in its primitive cell), went uncalculated, so the energy above the hull may be too low."]}, "run_times": {"this_property": ["r²SCAN+rVV10 single point, 10 runs (8 atoms): from 24 s (12 k-points, cell with vacuum) to 40 s (36 k-points) on 4 vCPUs (Intel Xeon), summing to 5.4 min.", "r²SCAN+rVV10 relaxation in a fixed cell, 4 runs (8 atoms, 9 k-points, cell with vacuum): from 84 s (4 steps) to 2.0 min (3 steps) on 4 vCPUs (Intel Xeon), summing to 6.8 min.", "r²SCAN+rVV10 single point with band energies, 4 runs (8 atoms, 9 k-points, cell with vacuum): from 13 s (bands at 31 k-points) to 21 s (bands at 30 k-points) on 16 vCPUs, summing to 64 s.", "HSE06 single point with band energies (8 atoms, 12 k-points, bands at 3 k-points, cell with vacuum): 56 s on 32 vCPUs (Intel Xeon).", "HSE06 single point with band energies (8 atoms, 3×3×3 k-mesh, bands at 3 k-points): 50 s on 16 vCPUs (Intel Xeon).", "r²SCAN+rVV10+SOC single point with band energies, 2 runs (8 atoms, 12 k-points, cell with vacuum): 1.8 min (bands at 10 k-points) and 14 min (with a search for the band edges over many further k-points) on 16 vCPUs (Intel Xeon).", "Together these used 6.0 vCPU-hours."]}}